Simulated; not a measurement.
{"formula": "Zr2Rh", "space_group": "I4/mcm", "property": "Raman spectrum", "method": {"name": "harmonic modes at Γ, from force constants by perturbation theory in r²SCAN", "program": "The DFT code, with our own scripts for the modes and their symmetries", "known_error": "In our tests on 8 metals, half of 23 measured Raman lines were met within 2.1%, but three were 13 to 15% off."}, "notes": ["The lines' areas aren't calculated.", "The k-points can move a metal's low modes far: in our tests a denser mesh raised one by half in one metal, and made a large imaginary one real in another.", "Wavevectors q are in the reciprocal axes of the conventional cell.", "The remaining notes are on the crystal's structure and ground state.", "A real form can lie above another if it is made at high pressure or temperature. DFT can also misrank two forms, as r²SCAN puts rutile above anatase, and hcp Co above bcc."], "caution": "Some of these results are doubtful; see the notes after them.", "values": {"lines_allowed_by_symmetry": 5, "strongest_line_cm-1": null, "strongest_line_percent_of_area": null, "strongest_line_efficiency_1e-9_per_cm_per_sr": null, "total_efficiency_1e-9_per_cm_per_sr": null, "lines": [{"frequency_cm-1": 85, "symmetry": "Eg", "kinetic_energy_and_motion": "Rh 86%"}, {"frequency_cm-1": 117, "symmetry": "B1g", "kinetic_energy_and_motion": "Zr 100%"}, {"frequency_cm-1": 127, "symmetry": "B2g", "kinetic_energy_and_motion": "Zr 100%"}, {"frequency_cm-1": 136, "symmetry": "A1g", "kinetic_energy_and_motion": "Zr 100%"}, {"frequency_cm-1": 163, "symmetry": "Eg", "kinetic_energy_and_motion": "Zr 86%"}], "optical_modes_by_where_symmetry_allows_them": {"Raman": "A1g + B1g + B2g + 2Eg", "infrared": "A2u + 2Eu", "neither Raman nor infrared": "2A2g + B1u"}}, "structure": {"cell": {"a": 6.487, "c": 5.669}, "sites": [["Zr", "8h", 0.1675, 0.6675, 0], ["Rh", "4a", 0, 0, 0.25]], "relaxed_in": "r²SCAN", "starting_structure": "a calculated one from the Materials Project"}, "ground_state": {"method": "r²SCAN", "program": "dft", "energy_above_hull_meV_per_atom": 7, "magnetic_order": "none"}, "notes_on_the_results": {"notes": ["In r²SCAN the crystal has no gap, so any laser would be in resonance.", "Its harmonic spectrum, by frozen waves, has a mode of 15i cm⁻¹ at q = (1/2, 1/2, 0), so the crystal may distort at 0 K, and all of this is for the undistorted structure.", "The remaining notes are on the crystal's structure and ground state.", "The crystal lies 7 meV per atom above another structure of this formula, one built by analogy with a form of Ti₂Rh, in space group I4/mmm."]}, "run_times": {"this_property": ["r²SCAN DFPT Γ-point phonons with their ground state (6 atoms, 9×9×9 k-mesh): 3.7 min on 16 vCPUs (AMD EPYC)."]}}